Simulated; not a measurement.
{"formula": "Y2CoAlO6", "space_group": "P2_1/c", "property": "orbital make-up of the electronic states", "method": {"name": "r²SCAN+U (U = 2.3 eV on Co), with Löwdin's projections of the states", "program": "our DFT code", "known_error": "In our tests on eleven compounds of Cr to Ni, VASP's U, which acts on other orbitals than our DFT code's, gave the d states 1 to 9 points more of the valence edge, in one made the lowest empty state another band's, and moved the d states' centre up by up to 0.4 eV and the anion's p down by up to 0.6 in the five where those were compared, while another choice of orbitals often changes a share by 10 to 60% of itself."}, "notes": ["Our DFT code projects the states on free atoms' orbitals, made orthogonal by Löwdin's method, and our own script averages over energy, so counts and shares are approximate.", "A shell's centre is the mean energy of the middle 80% of its filled states, over all its element's atoms, and its marks are the means around their 10% and 90% points. Its count includes its share of the bonds, so a formally empty shell has one too.", "What a shell has below the lowest energy that is counted, as in the 2s bands of N, O and F, is left out, so its count can be short.", "Energies are from the valence-band top, and states are counted down to −12 eV. A shell may have gaps between its marks, so its centre is a mean and needn't be a level. Weight in a distant band can pull a mark far out, and the centre too.", "The U lowers the filled states of the shell that it acts on and raises the empty ones, so these figures depend on its size.", "The shares of the highest filled and the lowest empty state are means over any states that are degenerate with them. Those within 0.3 eV can differ, since a flatter band nearby can outweigh that state.", "The rest of the states lies in shells that aren't named, such as most elements' outer s, or in no orbital, as between the atoms. Most metals' empty p shells aren't projected on, so their neighbours' counts and shares take in part of that weight.", "The d shell of Y is wide enough to take in part of the neighbours' states, so its weight in the filled states can be too high.", "The remaining notes are on the crystal's structure and ground state.", "In a compound of low-spin Fe, Co or Ni without moments, the gap in r²SCAN+U can be too wide as well as too narrow."], "values": {"filled_shells": {"Y 4d": {"electrons_per_atom": 1.2, "centre_eV": -3.09, "lower_mark_eV": -5.2, "upper_mark_eV": -1.0}, "Co 3d": {"electrons_per_atom": 7.1, "centre_eV": -2.15, "lower_mark_eV": -4.5, "upper_mark_eV": -0.3}, "Al 3p": {"electrons_per_atom": 0.6, "centre_eV": -4.21, "lower_mark_eV": -5.4, "upper_mark_eV": -1.9}, "O 2p": {"electrons_per_atom": 5.0, "centre_eV": -2.62, "lower_mark_eV": -5.1, "upper_mark_eV": -0.7}}, "shares_within_0.3_eV_of_the_valence_band_top_percent": {"O 2p": 56, "Co 3d": 40, "Y 4d": 2, "the rest": 1}, "shares_within_0.3_eV_of_the_conduction_band_bottom_percent": {"Co 3d": 67, "O 2p": 22, "Y 4d": 2, "Al 3p": 1, "the rest": 7}, "shares_of_the_highest_filled_state_percent": {"O 2p": 54, "Co 3d": 43, "Y 4d": 2, "the rest": 1}, "shares_of_the_lowest_empty_state_percent": {"Co 3d": 69, "O 2p": 20, "Y 4d": 1, "the rest": 10}}, "structure": {"cell": {"a": 5.173, "b": 5.351, "c": 8.988, "beta": 124.89}, "sites": [["Y", "4e", 0.236, 0.059, 0.7498], ["Co", "2a", 0, 0, 0], ["Al", "2d", 0.5, 0, 0.5], ["O", "4e", 0.1582, 0.2026, 0.4543], ["O", "4e", 0.253, 0.7064, 0.4536], ["O", "4e", 0.3404, 0.0229, 0.2521]], "relaxed_in": "r²SCAN+U (U = 2.3 eV on Co)", "starting_structure": "a calculated one from the Alexandria database"}, "ground_state": {"method": "r²SCAN+U", "program": "our DFT code", "energy_above_hull_meV_per_atom": 8, "magnetic_order": "none"}, "run_times": {"this_property": ["Our DFT code, r²SCAN+U single point with density of states (20 atoms, 100 k-points, 968-point k-mesh for the density of states): 32 s on 16 vCPUs (AMD EPYC)."]}}